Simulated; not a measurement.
{"formula": "ScRhCuZn", "space_group": "F-43m", "property": "optical response and colour of a metal", "method": {"name": "r²SCAN", "program": "dft", "known_error": "In our tests on 21 metals, its reflectance near 633 nm missed the measured one by 4 percentage points in the median, but by 19 to 28 in copper, TiN and AuAl₂, and in an earlier test by 38 in VN."}, "notes": ["The spectrum is that of independent particles, without local fields or spin–orbit coupling. The free electrons' damping isn't calculated, but taken as 0.1 eV. The transitions between bands are smeared by 0.1 eV, and their lifetimes, which would smooth peaks and dips, are left out.", "A reflectance is a flat surface's at normal incidence, and the colour is that of its mirror reflection in daylight. They and ε are means over polarisations. The film is free-standing and has that mean ε, and the sunlight is AM1.5G. The sphere is far smaller than the wavelength, and a value for a range is a mean over photon energy. The dip is the lowest clear local minimum from 390 to 750 nm, and its place is only rough.", "r²SCAN puts the filled d bands of Cu too high, so any transitions from them begin too low, in a true metal by some tenths of an eV.", "The lowest plasmon is taken as the first energy at which ε₁ rises through zero with an ε₂ under 2, or under 5 if that zero is sharp. The strongest peak of energy loss can lie far higher. Over 8 eV ε₁ often grazes zero, so the plasmon can be many eV wide, and another zero could have counted. Its energy hasn't been tested against measurement."], "structure": {"cell": {"a": 6.177}, "sites": [["Sc", "4a", 0, 0, 0], ["Rh", "4c", 0.25, 0.25, 0.25], ["Cu", "4d", 0.75, 0.75, 0.75], ["Zn", "4b", 0.5, 0.5, 0.5]], "relaxed_in": "r²SCAN", "starting_structure": "a calculated one from the Open Quantum Materials Database"}, "values": {"unscreened_plasma_energy_of_free_electrons_eV": 5.77, "lowest_plasmon_eV": 13.37, "interband_onset_eV": null, "reflectance_percent": {"450 nm": 43, "550 nm": 43, "633 nm": 48, "650 nm": 50}, "permittivity_at_633_nm": {"ε1": -2.5, "ε2": 10}, "dip_in_reflectance": {"wavelength_nm": 510, "reflectance_percent": 40}, "interband_ε2": {"0.5 eV": 101, "0.75 eV": 57, "1 eV": 14, "1.25 eV": 14, "1.5 eV": 9.2, "2 eV": 9.9, "3 eV": 13, "5 eV": 10}, "plasmonic_quality_−ε1/ε2_at_633_nm": 0.24, "colour_CIELAB": {"L*": 72, "a*": 5, "b*": 0, "C*": 5}, "sunlight_absorbed_by_an_opaque_piece_percent": 37, "daylight_through_a_10_nm_film_percent": 39, "absorption_of_a_small_sphere_in_water_um2_per_um3": {"400 to 700 nm": 20, "700 to 1350 nm": 6.8}, "mean_interband_ε2_from_800_to_2500_nm": 34}, "ground_state": {"method": "r²SCAN", "program": "dft", "energy_above_hull_meV_per_atom": 107, "magnetic_order": "none"}, "notes_on_the_results": {"notes": ["The mean ε₁ first rises through zero at 2.24 eV, but with an ε₂ of 10 that is too damped to count as a plasmon. The lowest zero that is sharp, or has little loss, is the plasmon at 13.37 eV.", "Up to 8 eV, the mean ε₂ of the transitions between bands has 5 peaks, of which the lowest in energy and the most prominent are 101 at 0.5 eV, 13 at 3.3 eV, 13 at 4.8 eV and 5.9 at 6.4 eV. It is already over 1 at 0.3 eV, the lowest energy that is looked at, so no onset is given. A clear window, in which it stays under 1 just above the plasmon, is looked for only where the plasmon lies under 5 eV.", "The absorption of a small sphere of it in water has no strong, clear peak between 0.5 and 5 eV, but rises to 52 μm² per μm³ by 5 eV. The sphere's plasmon needs ε₁ near −3.5 and a small ε₂."]}, "run_times": {"this_property": ["r²SCAN single point with independent-particle optics (4 atoms, 1,024 k-points, 60 bands, k·p interpolation between the k-points): 49 s on 4 vCPUs (Intel Xeon)."]}}